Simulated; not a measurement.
{"formula": "C10H12S3", "space_group": "C2/m", "property": "orbital make-up of the electronic states", "method": {"name": "r²SCAN+rVV10, with Löwdin's projections of the states", "program": "our DFT code", "known_error": "In our tests on 61 crystals, our DFT code and VASP agreed within 0.05 eV on a centre and 1 point on a share nine times in ten, but another choice of orbitals often changes a share by 10 to 60% of itself, and typically moves a centre by 0.1 eV, or by 0.3 for an early metal's d and 0.7 for a metal's p."}, "notes": ["Our DFT code projects the states on free atoms' orbitals, made orthogonal by Löwdin's method, and our own script averages over energy, so counts and shares are approximate.", "A shell's centre is the mean energy of the middle 80% of its filled states, over all its element's atoms, and its marks are the means around their 10% and 90% points. Its count includes its share of the bonds, so a formally empty shell has one too.", "Energies are from the valence-band top, and states are counted down to −12 eV, or −17 for C 2p and S 3p. A shell may have gaps between its marks, so its centre is a mean and needn't be a level. Weight in a distant band can pull a mark far out, and the centre too.", "The shares of the highest filled and the lowest empty state are means over any states that are degenerate with them. Those within 0.3 eV can differ, since a flatter band nearby can outweigh that state.", "The rest of the states lies in shells that aren't named, such as most elements' outer s, or in no orbital, as between the atoms.", "The remaining notes are on the crystal's structure and ground state.", "In a crystal of molecules, the gap in r²SCAN+rVV10 was typically 35 to 45% narrower than by G₀W₀ in our tests."], "values": {"filled_shells": {"C 2p": {"electrons_per_atom": 3.1, "centre_eV": null, "lower_mark_eV": null, "upper_mark_eV": -2.3}, "H 1s": {"electrons_per_atom": 0.7, "centre_eV": -5.33, "lower_mark_eV": -9.2, "upper_mark_eV": -2.8}, "S 3p": {"electrons_per_atom": 4.1, "centre_eV": -3.15, "lower_mark_eV": -7.6, "upper_mark_eV": -0.3}}, "shares_within_0.3_eV_of_the_valence_band_top_percent": {"S 3p": 50, "C 2p": 43, "H 1s": 4, "the rest": 3}, "shares_within_0.3_eV_of_the_conduction_band_bottom_percent": {"C 2p": 54, "S 3p": 38, "H 1s": 4, "the rest": 4}, "shares_of_the_highest_filled_state_percent": {"C 2p": 57, "S 3p": 37, "H 1s": 5, "the rest": 1}, "shares_of_the_lowest_empty_state_percent": {"C 2p": 47, "S 3p": 44, "H 1s": 5, "the rest": 3}}, "structure": {"cell": {"a": 14.017, "b": 11.135, "c": 7.898, "beta": 125.35}, "sites": [["C", "4i", 0.1384, 0, 0.2652], ["C", "4i", 0.3329, 0, 0.2435], ["C", "8j", 0.1299, 0.2171, 0.2508], ["C", "8j", 0.156, 0.3371, 0.2017], ["C", "8j", 0.1741, 0.1112, 0.2314], ["C", "8j", 0.2434, 0.3881, 0.8325], ["H", "4i", 0.3895, 0, 0.19], ["H", "4i", 0.3903, 0, 0.4136], ["H", "8j", 0.1076, 0.4072, 0.2174], ["H", "8j", 0.1318, 0.3378, 0.0428], ["H", "8j", 0.1889, 0.3075, 0.7715], ["H", "8j", 0.2057, 0.1172, -0.0025], ["H", "8j", 0.2494, 0.3579, 0.3059], ["S", "4i", 0.0428, 0, 0.3405], ["S", "8j", 0.0402, 0.21, 0.3294]], "relaxed_in": "r²SCAN+rVV10", "starting_structure": "a measured one from the Crystallography Open Database"}, "ground_state": {"method": "r²SCAN+rVV10", "program": "our DFT code", "energy_above_hull_meV_per_atom": 96, "magnetic_order": "none"}, "notes_on_the_results": {"notes": ["Part of C 2p lies far down, among the s bands, which pull its lower mark down to −11.9 eV, and can pull its centre too, which comes out at −5.74 eV, so neither is given as a value.", "The remaining notes are on the crystal's structure and ground state.", "Its volume ends 6% smaller than in the measured structure from which it began. The calculation leaves out thermal and zero-point expansion."]}, "run_times": {"this_property": ["Our DFT code, r²SCAN+rVV10 single point with density of states (50 atoms, 4×4×4 k-mesh, 441-point k-mesh for the density of states): 40 s on 16 vCPUs (AMD EPYC)."]}}